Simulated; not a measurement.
{"formula": "Ba2RhF8", "space_group": "C2/m", "property": "orbital make-up of the electronic states", "method": {"name": "r²SCAN, with Löwdin's projections of the states", "program": "our DFT code", "known_error": "In our tests on 61 crystals, our DFT code and VASP agreed within 0.05 eV on a centre and 1 point on a share nine times in ten, but another choice of orbitals often changes a share by 10 to 60% of itself, and typically moves a centre by 0.1 eV, or by 0.3 for an early metal's d and 0.7 for a metal's p."}, "notes": ["Our DFT code projects the states on free atoms' orbitals, made orthogonal by Löwdin's method, and our own script averages over energy, so counts and shares are approximate.", "A shell's centre is the mean energy of the middle 80% of its filled states, over all its element's atoms, and its marks are the means around their 10% and 90% points. Its count includes its share of the bonds, so a formally empty shell has one too.", "What a shell has below the lowest energy that is counted, as in the 2s bands of N, O and F, is left out, so its count can be short.", "Energies are from the valence-band top, and states are counted down to −12 eV, or −17 for Ba 5p. A shell may have gaps between its marks, so its centre is a mean and needn't be a level. Weight in a distant band can pull a mark far out, and the centre too.", "The shares of the highest filled and the lowest empty state are means over any states that are degenerate with them. Those within 0.3 eV can differ, since a flatter band nearby can outweigh that state.", "The rest of the states lies in shells that aren't named, such as most elements' outer s, or in no orbital, as between the atoms. Most metals' empty p shells aren't projected on, so their neighbours' counts and shares take in part of that weight.", "The empty d shell of Ba is projected on for the shares, and not for the counts.", "The d shell of Ba is wide enough to take in part of the neighbours' states, so its weight in the filled states can be too high.", "These states are calculated without spin–orbit coupling, which would split Ba 5p.", "The remaining notes are on the crystal's structure and ground state.", "r²SCAN can choose the wrong magnetic order, or give one to a crystal that really has none."], "caution": "The crystal's structure or ground state is in some doubt; see the notes after the results.", "structure": {"cell": {"a": 10.653, "b": 7.985, "c": 4.927, "beta": 109.97}, "sites": [["Ba", "4i", 0.3349, 0, 0.639], ["Rh", "2a", 0, 0, 0], ["F", "4i", 0.1084, 0, 0.7682], ["F", "4i", 0.4103, 0, 0.1931], ["F", "8j", 0.1172, 0.1687, 0.2414]], "relaxed_in": "r²SCAN", "starting_structure": "a calculated one from the Alexandria database"}, "values": {"filled_shells": {"Ba 5p": {"electrons_per_atom": 5.9, "centre_eV": -9.86, "lower_mark_eV": -10.1, "upper_mark_eV": -8.3}, "Rh 4d": {"electrons_per_atom": 6.6, "centre_eV": -3.3, "lower_mark_eV": -6.3, "upper_mark_eV": -0.2}, "F 2p": {"electrons_per_atom": 5.7, "centre_eV": -3.12, "lower_mark_eV": -5.5, "upper_mark_eV": -1.4}}, "shares_within_0.3_eV_of_the_valence_band_top_percent": {"Rh 4d": 62, "F 2p": 36, "Ba 5d": 1, "the rest": 1}, "shares_within_0.3_eV_of_the_conduction_band_bottom_percent": {"Rh 4d": 66, "F 2p": 32, "Ba 5d": 1, "the rest": 1}, "shares_of_the_highest_filled_state_percent": {"Rh 4d": 61, "F 2p": 37, "Ba 5d": 1, "the rest": 1}, "shares_of_the_lowest_empty_state_percent": {"Rh 4d": 66, "F 2p": 32, "Ba 5d": 1, "the rest": 1}}, "ground_state": {"method": "r²SCAN", "program": "our DFT code", "energy_above_hull_meV_per_atom": 52, "magnetic_order": "antiferromagnetic"}, "notes_on_the_results": {"notes": ["The highest energy at which Ba 5p holds most of the states is −9.42 eV, and the next band begins 2.95 eV above that.", "The remaining notes are on the crystal's structure and ground state.", "Without a U, the gap in r²SCAN of a compound with moments on an open d shell can be several times too narrow.", "The ground state leaves out spin–orbit coupling, which is strong on Rh, and can change or remove the moments, and with them the order and any gap."]}, "run_times": {"this_property": ["Our DFT code, r²SCAN single point with density of states, 2 runs (22 atoms, 100 k-points, 486-point k-mesh for the density of states, spin-polarised): 66 to 68 s each on 16 vCPUs (AMD EPYC).", "Of these, the runs added for the analysis of the shells (methods run: r²SCAN) used 18 vCPU-minutes.", "Of these, the runs added for the analysis of the band edges (methods run: r²SCAN) used 18 vCPU-minutes.", "A calculation may also rest on runs that weren't added for it."]}}